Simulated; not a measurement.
{"formula": "AgSb4Te7", "space_group": "P-3m1", "property": "relaxed structure and formation energy", "method": {"name": "r²SCAN+rVV10", "program": "dft", "known_error": "On layered crystals in our tests, it missed measured formation enthalpies by 0.08 eV per atom and volumes by 1.9% on average. Its competing phases and elements may have used any of our builds. Put on one zero, their energies agreed within 0.13 meV per atom in nine of ten, but about one magnetic run in fifty ended in another state."}, "notes": ["A learned potential took the relaxation's first steps, and DFT finished it. No distortion of lower symmetry was looked for, except any that an order of spins or orbitals brings, so the crystal may be unstable against one.", "The values with spin–orbit coupling rest on a further run, with no atom moved. All the others leave it out.", "The hull is built from a list of measured and predicted phases of these elements, in the same method. Most of those were relaxed by a learned potential and then loosely by DFT, which in a few left the potential's cell as it was.", "In our tests the cohesive energies of 22 transition metals missed by 0.4 eV per atom on average, and a compound carries its elements' errors in proportion.", "The states at the Fermi level are averaged over about 0.1 eV.", "A label such as Sb1 counts that element's sites, in the structure's order.", "The formation energy is relative to fcc Ag, rhombohedral Sb and trigonal Te.", "Our list of phases has no other structure of this formula, so none was compared."], "values": {"formation_energy_eV_per_atom": -0.12, "energy_above_hull_meV_per_atom": 0, "cohesive_energy_eV_per_atom": 2.78, "band_gap_eV": 0.0, "states_at_fermi_level_per_eV_per_atom": 0.35, "unenhanced_sommerfeld_coefficient_mJ_per_K2_per_mol_of_atoms": 0.83, "density_g_per_cm3": 6.61, "volume_Å3_per_atom": 31.16, "magnetic_order": "none", "formation_energy_with_spin_orbit_eV_per_atom": -0.112, "band_gap_with_spin_orbit_eV": 0.0, "states_at_fermi_level_with_spin_orbit_per_eV_per_atom": 0.37, "dimensions_of_bonding": 2, "is_polar": false, "nearest_neighbours_Å": {"Ag–Te": 2.94, "Sb–Te": 2.99}, "neighbours": {"Ag": "6 Te at 2.94 Å [AgTe₆ octahedron]", "Sb1": "6 Te (3 at 3.00 and 3 at 3.11 Å) [SbTe₆ octahedron]", "Sb2": "6 Te (3 at 2.99 and 3 at 3.16 Å) [SbTe₆ octahedron, angles 84 to 93°]", "Te1": "6 Sb at 3.16 Å", "Te2 and Te3": "3 Sb at 2.99 to 3.00 Å", "Te4": "3 Ag at 2.94 Å and 3 Sb at 3.11 Å"}, "lowest_mixture_of_other_formulas": [{"formula": "AgSb6Te10", "space_group": "R-3m", "share_of_atoms": 0.944, "formation_energy_eV_per_atom": -0.124, "structure_is_by_analogy": true}, {"formula": "Ag2Te", "space_group": "P2_1/c", "share_of_atoms": 0.042, "formation_energy_eV_per_atom": -0.081, "structure_is_from": "the Materials Project"}, {"formula": "Te", "share_of_atoms": 0.014}], "energy_above_that_mixture_meV_per_atom": 0}, "structure": {"cell": {"a": 4.249, "c": 23.917}, "sites": [["Ag", "1a", 0, 0, 0], ["Sb", "2d", "1/3", "2/3", 0.1475], ["Sb", "2d", "1/3", "2/3", 0.4165], ["Te", "1b", 0, 0, 0.5], ["Te", "2c", 0, 0, 0.2195], ["Te", "2d", "1/3", "2/3", 0.6552], ["Te", "2d", "1/3", "2/3", 0.9323]], "relaxed_in": "r²SCAN+rVV10", "before_relaxation": {"source": "a calculated one from the Alexandria database", "space_group": "P-3m1", "cell": {"a": 4.305, "c": 23.952}, "sites": [["Ag", "1a", 0, 0, 0], ["Sb", "2d", "1/3", "2/3", 0.1484], ["Sb", "2d", "1/3", "2/3", 0.4164], ["Te", "1b", 0, 0, 0.5], ["Te", "2c", 0, 0, 0.2208], ["Te", "2d", "1/3", "2/3", 0.6558], ["Te", "2d", "1/3", "2/3", 0.9318]]}}, "notes_on_the_results": {"notes": ["Through its 6 Te, Ag shares edges with 6 Ag and 6 Sb, and corners with 6 Sb. Through its 6 Te, Sb1 shares edges with 3 Ag and 6 Sb, and corners with 3 Ag. Through its 6 Te, Sb2 shares edges with 9 Sb, and corners with 3 Sb (Sb–Te–Sb 180°).", "The strongest bonds, judged by their lengths, form layers, and the shortest contact between those is Te–Te at 3.87 Å.", "The relaxed crystal is itself among the listed phases, one from Alexandria.", "No lower state came from starting with parallel spins.", "Its Fermi level lies about 0.3 eV below a gap of about 0.4 eV, with 1 hole between them for every 12 atoms."]}, "run_times": {"relaxation_and_ground_state": ["The learned potential PET-MAD, first guess at the structure, which DFT may not use (12 atoms): 14 s on 4 vCPUs (AMD EPYC).", "r²SCAN+rVV10 single point, 2 runs (12 atoms): 13 s (144 k-points, light settings) and 16 s (27 k-points, spin-polarised) on 4 vCPUs (AMD EPYC).", "r²SCAN+rVV10 single point, 2 runs (12 atoms, 144 k-points, spin-polarised, light settings): 5 to 8 s each on 16 vCPUs (AMD EPYC).", "r²SCAN+rVV10 relaxation, 2 runs (12 atoms): 17 s (144 k-points, 6 steps) and 17 s (288 k-points, 5 steps) on 16 vCPUs (AMD EPYC).", "r²SCAN+rVV10 single point with band energies (12 atoms, 162 k-points, bands at 100 k-points): 10 s on 16 vCPUs (AMD EPYC).", "r²SCAN+rVV10 single point with density of states (12 atoms, 98 k-points, 784-point k-mesh for the density of states): 15 s on 16 vCPUs (AMD EPYC).", "r²SCAN+rVV10+SOC single point with density of states (12 atoms, 98 k-points, 784-point k-mesh for the density of states): 38 s on 16 vCPUs (AMD EPYC).", "Together these used 32 vCPU-minutes."]}}